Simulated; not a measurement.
{"formula": "Lu3TlN", "space_group": "Pm-3m", "property": "plasma frequency and Fermi velocity", "method": {"name": "r²SCAN", "program": "The DFT code and BoltzTraP2 26.3.1", "known_error": "In our tests on 28 metals, its plasma frequencies missed the measured ones by 13% in the median and were mostly too high, most of all in the magnets Fe and FeSn, at 1.7 and 2.6 times the measured."}, "notes": ["BoltzTraP2 interpolated the bands from 85 irreducible k-points. The sums over the Fermi surface are at 300 K, without spin–orbit coupling. The plasma frequency is Drude's, unscreened. All electrons are taken to have one mean free path λ, which isn't calculated. Correlations that make electrons heavier are left out."], "structure": {"cell": {"a": 4.655}, "sites": [["Lu", "3c", 0, 0.5, 0.5], ["Tl", "1a", 0, 0, 0], ["N", "1b", 0.5, 0.5, 0.5]], "relaxed_in": "r²SCAN", "starting_structure": "a calculated one, made by putting other elements into a structure from the Materials Project or the Crystallography Open Database and relaxing it with the learned potential PET-OMat"}, "values": {"plasma_frequency_eV": 3.35, "rms_fermi_velocity_1e5_m_per_s": 4.93, "resistivity_times_mean_free_path_1e-16_ohm_m2": 21.6}, "ground_state": {"method": "r²SCAN", "program": "dft", "energy_above_hull_meV_per_atom": 0, "magnetic_order": "none"}, "notes_on_the_results": {"notes": ["On their own k-mesh, these sums have 0.36 states per eV and atom at the Fermi level."]}, "run_times": {"this_property": ["r²SCAN single point with band energies, 3 runs (5 atoms, 500 k-points): from 6 s (bands at 40 k-points) to 26 s (bands at 320 k-points) on 4 vCPUs (Intel Xeon), summing to 56 s.", "BoltzTraP2, band interpolation and Boltzmann transport, 2 runs (5 atoms, 3 bands): 3 s (85 irreducible k-points) and 4 s (40 irreducible k-points) on 4 vCPUs (AMD EPYC).", "Together these used 4.2 vCPU-minutes."]}}